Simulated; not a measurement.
{"formula": "Nb2MoB6", "space_group": "P6/mmm", "property": "electric field gradients and quadrupole couplings", "method": {"name": "r²SCAN", "program": "dft", "known_error": "In our tests on 74 crystals, none a known magnet or with a U, 83 quadrupole couplings lay typically 10% from the measured ones, but small ones can be far off, and in four salts with nearly degenerate d orbitals Fe's Mössbauer splittings were mostly 1.6 to 3 times too large."}, "notes": ["The gradients are for atoms at rest. Vzz is the tensor's principal value of largest size. A coupling is the size of eQVzz/h, for the isotope's tabulated quadrupole moment Q (Stone, IAEA, INDC(NDS)-0833, 2021).", "The gradients are those of the magnetic state, whose order, uneven filling of the orbitals or slight distortion can give a site a gradient or an asymmetry that the structure's symmetry forbids. Where it makes a site's atoms differ, the largest is given. An NQR line leaves out the hyperfine field of that order, which would split it."], "caution": "Some of these results are doubtful; see the notes after them.", "values": {"sites": {"Nb": {"Vzz_1e21_V_per_m2": 4.95, "asymmetry": 0.01, "isotope": "93Nb", "quadrupole_coupling_size_MHz": 38.3, "highest_NQR_line_MHz": 6.39}, "Mo": {"Vzz_1e21_V_per_m2": 1.8, "asymmetry": 0.08, "isotope": "95Mo", "quadrupole_coupling_size_MHz": 0.958, "highest_NQR_line_MHz": 0.287}, "B": {"Vzz_1e21_V_per_m2": -0.27, "asymmetry": 0.62, "Vzz_axis": "at right angles to c", "isotope": "11B", "quadrupole_coupling_size_MHz": 0.266, "highest_NQR_line_MHz": 0.141}}}, "structure": {"cell": {"a": 5.314, "c": 3.343}, "sites": [["Nb", "2c", "1/3", "2/3", 0], ["Mo", "1a", 0, 0, 0], ["B", "6k", 0.3316, 0, 0.5]], "relaxed_in": "r²SCAN", "starting_structure": "a calculated one from the Alexandria database"}, "ground_state": {"method": "r²SCAN", "program": "dft", "energy_above_hull_meV_per_atom": 70, "magnetic_order": "antiferromagnetic", "kind_of_order_is_decided_in_this_method": false}, "notes_on_the_results": {"notes": ["By Löwdin's projections, B's p orbital along the axis of Vzz holds 0.86 electrons, and the two across it 0.86 each on average. These counts move charge from anions to cations, so they compare only between sites with like neighbours, and to about 0.03 electron. In our tests an imbalance of under 0.2 electron followed the gradient poorly.", "At Nb and Mo, a coarser mesh of k-points may change the gradient by up to a quarter, or by 0.04 × 10²¹ V/m² where it is small.", "The remaining notes are on the crystal's structure and ground state.", "The magnetic order is undecided, since the lowest states are too close to rank with confidence. DFT often gives a metal weak moments that the real one lacks, so this one's may not be real."]}, "run_times": {"this_property": ["r²SCAN single point with electric field gradients, 2 runs (18 atoms, spin-polarised): 23 s (528 k-points) and 36 s (1,120 k-points) on 16 vCPUs (AMD EPYC).", "r²SCAN single point (18 atoms, 750 k-points, spin-polarised): 34 s on 16 vCPUs (AMD EPYC).", "Together these used 25 vCPU-minutes."]}}